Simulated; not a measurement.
{"formula": "PdAuGa4", "space_group": "P4/mmm", "property": "plasma frequency and Fermi velocity", "method": {"name": "r²SCAN", "program": "The DFT code and BoltzTraP2 26.3.1", "known_error": "In our tests on 28 metals, its plasma frequencies missed the measured ones by 13% in the median and were mostly too high, most of all in the magnets Fe and FeSn, at 1.7 and 2.6 times the measured."}, "notes": ["BoltzTraP2 interpolated the bands from 450 irreducible k-points. The sums over the Fermi surface are at 300 K, without spin–orbit coupling. The plasma frequency is Drude's, unscreened. All electrons are taken to have one mean free path λ, which isn't calculated. Correlations that make electrons heavier are left out."], "values": {"plasma_frequency_eV": 7.6, "rms_fermi_velocity_1e5_m_per_s": 11.1, "resistivity_times_mean_free_path_1e-16_ohm_m2": 9.84, "lowest_plasma_frequency_eV": 7.33, "highest_plasma_frequency_eV": 7.74, "resistivity_times_mean_free_path_along_best_axis_1e-16_ohm_m2": 9.44, "resistivity_times_mean_free_path_along_worst_axis_1e-16_ohm_m2": 10.8}, "structure": {"cell": {"a": 4.228, "c": 6.055}, "sites": [["Pd", "1a", 0, 0, 0], ["Au", "1d", 0.5, 0.5, 0.5], ["Ga", "4i", 0, 0.5, 0.2383]], "relaxed_in": "r²SCAN", "starting_structure": "a calculated one from the Alexandria database"}, "ground_state": {"method": "r²SCAN", "program": "dft", "energy_above_hull_meV_per_atom": 3, "magnetic_order": "none"}, "notes_on_the_results": {"notes": ["The plasma frequency is 7.74 eV in the ab plane and 7.33 along c, with a root mean square of 7.60. On their own k-mesh, these sums have 0.33 states per eV and atom at the Fermi level.", "The resistivity times λ is 9.44 × 10⁻¹⁶ Ω m² in the ab plane and 10.8 along c, with a harmonic mean of 9.84."]}, "run_times": {"this_property": ["r²SCAN single point with band energies, 4 runs (6 atoms, 392 k-points): from 11 s (bands at 75 k-points) to 19 s (bands at 320 k-points) on 4 vCPUs (AMD EPYC), summing to 58 s.", "r²SCAN single point with band energies (6 atoms, 392 k-points, bands at 450 k-points): 8 s on 16 vCPUs (AMD EPYC).", "BoltzTraP2, band interpolation and Boltzmann transport, 3 runs (6 atoms): from 11 s (7 bands, 450 irreducible k-points) to 12 s (7 bands, 189 irreducible k-points) on 4 vCPUs (AMD EPYC), summing to 35 s.", "Together these used 8.3 vCPU-minutes."]}}